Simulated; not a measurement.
{"series": "Wet etching of SiF₃–OSiH₃, with 1 further water molecule", "what_changes": "the etchant", "about": "These values are gathered from the members' own records, and the series may have further members that aren't given here. A pair of members is compared in the methods that have both. The methods disagree on it if two put it in opposite orders, each by more than any stated margin, and it's otherwise too close to tell if one is within that margin. Signs are counted likewise. A percentage is null where the mean size is within the margin. Agreement between methods doesn't show that they're right.", "quantities": [{"quantity": "the free-energy barrier at 25 °C, in kJ/mol, as the largest rise from the separate reactants, their complex or an intermediate", "methods_and_checks": ["Each cluster is a free molecule, whose name gives the bond that breaks after a dash, or as atoms 1 and 2 of its SMILES, and one step's rate isn't a film's etch rate. The functionals' values are def2-TZVPD single points by PySCF 2.15.1, in SMD water unless another continuum is named, on B3LYP-D4's structures, which a learned potential proposed, and with B3LYP-D4's vibrations. Any CCSD(T) is Psi4 1.11's DLPNO, with MP2's correction to the basis limit and ωB97M-V's solvation. The separate reactants are the cluster alone, and the etchant with its waters, each at 1 mol/L but for water, which is pure. Every method's barrier is along the path whose top is the lowest found by ωB97M-V, though it may start from a minimum beside that path, and every method's highest free energy is on that same path, which needn't be the lowest by the other methods. These calculations missed their check against measurements. ωB97M-V's barriers are 13 kJ/mol (17%) off on average for molecules in water, and order 49 of 53 clearly different pairs rightly, but its differences are about as far off as the measured ones are large. Against films' etch rates it's 27 kJ/mol (30%) off for Si, Ge and their compounds, and 44 (54%) too low for metals' oxides. It orders only 24 of 35 clear pairs of films rightly, and wrongly makes nitride faster than silica in dilute HF, and Ge slower than Si in H₂O₂.", {"for": ["OH⁻", "H₃O⁺ (hydrolysis)", "F⁻", "HF₂⁻"], "about": "The continuum alone hydrates a small ion too weakly, so with few waters the separate reactants lie too high, by tens of kJ/mol where there are none, and the levels above them are too low. The barrier can still be much higher, with so little water to carry a proton or hydrate the group that leaves."}, {"for": ["OH⁻", "H₃O⁺ (hydrolysis)"], "about": "Water's own path also runs in such a bath, so a barrier above water's doesn't mean that this etchant slows the step."}], "members": [{"member": "water", "note": "Associative.", "ωB97M-V": 53.3, "PBE0-D3(BJ)": 52.2, "r²SCAN-D4": 43.6, "LC-ωPBE-D3(BJ)": 52.3, "CCSD(T)": 66.1, "ωB97M-V in C-PCM": 62.1}, {"member": "OH⁻", "note": "Associative.", "ωB97M-V": 86.1, "PBE0-D3(BJ)": 78.9, "r²SCAN-D4": 77.2, "LC-ωPBE-D3(BJ)": 89.8, "CCSD(T)": 84.3, "ωB97M-V in C-PCM": 84.7}, {"member": "H₃O⁺ (hydrolysis)", "note": "Associative. Its record lists a doubt.", "ωB97M-V": 105.8, "PBE0-D3(BJ)": 109.6, "r²SCAN-D4": 108.2, "LC-ωPBE-D3(BJ)": 107.4, "CCSD(T)": 109.3, "ωB97M-V in C-PCM": 107.7}, {"member": "HF", "note": "Associative. Its record lists a doubt.", "ωB97M-V": 58.4, "PBE0-D3(BJ)": 66.2, "r²SCAN-D4": 55.9, "LC-ωPBE-D3(BJ)": 63.7, "CCSD(T)": 68.1, "ωB97M-V in C-PCM": 82.8}, {"member": "F⁻", "note": "Associative.", "ωB97M-V": 74.7, "PBE0-D3(BJ)": 73.2, "r²SCAN-D4": 67.0, "LC-ωPBE-D3(BJ)": 72.7, "CCSD(T)": 84.4, "ωB97M-V in C-PCM": 73.5}, {"member": "HF₂⁻", "note": "Associative.", "ωB97M-V": 27.8, "PBE0-D3(BJ)": 32.6, "r²SCAN-D4": 26.2, "LC-ωPBE-D3(BJ)": 32.3, "CCSD(T)": 31.6, "ωB97M-V in C-PCM": 32.2}, {"member": "H₃PO₄", "note": "Associative.", "ωB97M-V": 54.4, "PBE0-D3(BJ)": 62.7, "r²SCAN-D4": 55.6, "LC-ωPBE-D3(BJ)": 55.3, "CCSD(T)": 70.7, "ωB97M-V in C-PCM": 54.9}], "agreement": {"margin": 4.0, "all methods": {"on_each_member's_sign": {"agree": 7, "disagree": 0}, "on_each_pair's_order": {"agree": 15, "disagree": 2, "too_close_to_tell": 4}}, "PBE0-D3(BJ) against ωB97M-V": {"on_each_member's_sign": {"agree": 7, "disagree": 0}, "on_each_pair's_order": {"agree": 19, "disagree": 0, "too_close_to_tell": 2}, "mean_difference": 2.13, "mean_absolute_difference_as_percent_of_the_mean_size": 7.5, "mean_absolute_difference_in_changes_between_members_as_percent_of_their_mean_size": 22.2}, "r²SCAN-D4 against ωB97M-V": {"on_each_member's_sign": {"agree": 7, "disagree": 0}, "on_each_pair's_order": {"agree": 19, "disagree": 0, "too_close_to_tell": 2}, "mean_difference": -3.83, "mean_absolute_difference_as_percent_of_the_mean_size": 7.4, "mean_absolute_difference_in_changes_between_members_as_percent_of_their_mean_size": 19.6}, "LC-ωPBE-D3(BJ) against ωB97M-V": {"on_each_member's_sign": {"agree": 7, "disagree": 0}, "on_each_pair's_order": {"agree": 19, "disagree": 0, "too_close_to_tell": 2}, "mean_difference": 1.86, "mean_absolute_difference_as_percent_of_the_mean_size": 4.1, "mean_absolute_difference_in_changes_between_members_as_percent_of_their_mean_size": 11.2}, "CCSD(T) against ωB97M-V": {"on_each_member's_sign": {"agree": 7, "disagree": 0}, "on_each_pair's_order": {"agree": 17, "disagree": 0, "too_close_to_tell": 4}, "mean_difference": 7.71, "mean_absolute_difference_as_percent_of_the_mean_size": 12.5, "mean_absolute_difference_in_changes_between_members_as_percent_of_their_mean_size": 24.6}, "ωB97M-V in C-PCM against ωB97M-V": {"on_each_member's_sign": {"agree": 7, "disagree": 0}, "on_each_pair's_order": {"agree": 17, "disagree": 1, "too_close_to_tell": 3}, "mean_difference": 5.34, "mean_absolute_difference_as_percent_of_the_mean_size": 9.3, "mean_absolute_difference_in_changes_between_members_as_percent_of_their_mean_size": 31.7}}}, {"quantity": "the path's highest free energy above the separate reactants at 25 °C, in kJ/mol", "methods_and_checks": ["Each cluster is a free molecule, whose name gives the bond that breaks after a dash, or as atoms 1 and 2 of its SMILES, and one step's rate isn't a film's etch rate. The functionals' values are def2-TZVPD single points by PySCF 2.15.1, in SMD water unless another continuum is named, on B3LYP-D4's structures, which a learned potential proposed, and with B3LYP-D4's vibrations. Any CCSD(T) is Psi4 1.11's DLPNO, with MP2's correction to the basis limit and ωB97M-V's solvation. The separate reactants are the cluster alone, and the etchant with its waters, each at 1 mol/L but for water, which is pure. Every method's barrier is along the path whose top is the lowest found by ωB97M-V, though it may start from a minimum beside that path, and every method's highest free energy is on that same path, which needn't be the lowest by the other methods. These calculations missed their check against measurements. ωB97M-V's barriers are 13 kJ/mol (17%) off on average for molecules in water, and order 49 of 53 clearly different pairs rightly, but its differences are about as far off as the measured ones are large. Against films' etch rates it's 27 kJ/mol (30%) off for Si, Ge and their compounds, and 44 (54%) too low for metals' oxides. It orders only 24 of 35 clear pairs of films rightly, and wrongly makes nitride faster than silica in dilute HF, and Ge slower than Si in H₂O₂.", {"for": ["OH⁻", "H₃O⁺ (hydrolysis)", "F⁻", "HF₂⁻"], "about": "The continuum alone hydrates a small ion too weakly, so with few waters the separate reactants lie too high, by tens of kJ/mol where there are none, and the levels above them are too low. The barrier can still be much higher, with so little water to carry a proton or hydrate the group that leaves."}, {"for": ["OH⁻", "H₃O⁺ (hydrolysis)"], "about": "Water's own path also runs in such a bath, so a barrier above water's doesn't mean that this etchant slows the step."}], "members": [{"member": "water", "ωB97M-V": 53.3, "PBE0-D3(BJ)": 52.2, "r²SCAN-D4": 43.6, "LC-ωPBE-D3(BJ)": 52.3, "CCSD(T)": 66.1, "ωB97M-V in C-PCM": 62.1}, {"member": "OH⁻", "ωB97M-V": 28.4, "PBE0-D3(BJ)": 30.8, "r²SCAN-D4": 26.5, "LC-ωPBE-D3(BJ)": 31.6, "CCSD(T)": 30.5, "ωB97M-V in C-PCM": 31.7}, {"member": "H₃O⁺ (hydrolysis)", "ωB97M-V": 105.8, "PBE0-D3(BJ)": 109.6, "r²SCAN-D4": 108.2, "LC-ωPBE-D3(BJ)": 107.4, "CCSD(T)": 109.3, "ωB97M-V in C-PCM": 107.7}, {"member": "HF", "ωB97M-V": 58.4, "PBE0-D3(BJ)": 66.2, "r²SCAN-D4": 55.9, "LC-ωPBE-D3(BJ)": 63.7, "CCSD(T)": 68.1, "ωB97M-V in C-PCM": 82.8}, {"member": "F⁻", "ωB97M-V": 26.6, "PBE0-D3(BJ)": 29.5, "r²SCAN-D4": 24.9, "LC-ωPBE-D3(BJ)": 30.4, "CCSD(T)": 29.2, "ωB97M-V in C-PCM": 29.2}, {"member": "HF₂⁻", "ωB97M-V": 27.3, "PBE0-D3(BJ)": 31.2, "r²SCAN-D4": 24.3, "LC-ωPBE-D3(BJ)": 31.9, "CCSD(T)": 30.6, "ωB97M-V in C-PCM": 32.2}, {"member": "H₃PO₄", "ωB97M-V": 54.4, "PBE0-D3(BJ)": 62.7, "r²SCAN-D4": 55.6, "LC-ωPBE-D3(BJ)": 55.3, "CCSD(T)": 70.7, "ωB97M-V in C-PCM": 54.9}], "agreement": {"margin": 4.0, "all methods": {"on_each_member's_sign": {"agree": 7, "disagree": 0}, "on_each_pair's_order": {"agree": 15, "disagree": 1, "too_close_to_tell": 5}}, "PBE0-D3(BJ) against ωB97M-V": {"on_each_member's_sign": {"agree": 7, "disagree": 0}, "on_each_pair's_order": {"agree": 16, "disagree": 0, "too_close_to_tell": 5}, "mean_difference": 4.0, "mean_absolute_difference_as_percent_of_the_mean_size": 8.5, "mean_absolute_difference_in_changes_between_members_as_percent_of_their_mean_size": 12.3}, "r²SCAN-D4 against ωB97M-V": {"on_each_member's_sign": {"agree": 7, "disagree": 0}, "on_each_pair's_order": {"agree": 16, "disagree": 0, "too_close_to_tell": 5}, "mean_difference": -2.17, "mean_absolute_difference_as_percent_of_the_mean_size": 6.3, "mean_absolute_difference_in_changes_between_members_as_percent_of_their_mean_size": 14.0}, "LC-ωPBE-D3(BJ) against ωB97M-V": {"on_each_member's_sign": {"agree": 7, "disagree": 0}, "on_each_pair's_order": {"agree": 16, "disagree": 0, "too_close_to_tell": 5}, "mean_difference": 2.63, "mean_absolute_difference_as_percent_of_the_mean_size": 5.8, "mean_absolute_difference_in_changes_between_members_as_percent_of_their_mean_size": 8.7}, "CCSD(T) against ωB97M-V": {"on_each_member's_sign": {"agree": 7, "disagree": 0}, "on_each_pair's_order": {"agree": 15, "disagree": 0, "too_close_to_tell": 6}, "mean_difference": 7.19, "mean_absolute_difference_as_percent_of_the_mean_size": 14.2, "mean_absolute_difference_in_changes_between_members_as_percent_of_their_mean_size": 21.3}, "ωB97M-V in C-PCM against ωB97M-V": {"on_each_member's_sign": {"agree": 7, "disagree": 0}, "on_each_pair's_order": {"agree": 16, "disagree": 0, "too_close_to_tell": 5}, "mean_difference": 6.63, "mean_absolute_difference_as_percent_of_the_mean_size": 13.1, "mean_absolute_difference_in_changes_between_members_as_percent_of_their_mean_size": 26.9}}}, {"quantity": "the free energy of the whole reaction with the neutral reagent, between separate molecules with no explicit water at 25 °C, in kJ/mol", "methods_and_checks": ["Each cluster is a free molecule, whose name gives the bond that breaks after a dash, or as atoms 1 and 2 of its SMILES, and one step's rate isn't a film's etch rate. The functionals' values are def2-TZVPD single points by PySCF 2.15.1, in SMD water unless another continuum is named, on B3LYP-D4's structures, which a learned potential proposed, and with B3LYP-D4's vibrations. Any CCSD(T) is Psi4 1.11's DLPNO, with MP2's correction to the basis limit and ωB97M-V's solvation. The separate reactants are the cluster alone, and the etchant with its waters, each at 1 mol/L but for water, which is pure.", "Against eight measured equilibria, ωB97M-V's net reactions are 28 kJ/mol (109%) too favourable for the four in which HF replaces a borate's OH, and 6 (47%) off on average for the rest.", {"for": ["HF"], "about": "Against the NBS tables (Wagman et al., J. Phys. Chem. Ref. Data 11, Suppl. 2, 1982), ωB97M-V in SMD hydrates a lone HF 14 kJ/mol (43%) too weakly, and a water 4 kJ/mol (16%) too strongly, which by itself makes the side with HF too high."}], "members": [{"member": "water", "ωB97M-V": 1.5, "PBE0-D3(BJ)": 1.7, "r²SCAN-D4": 0.1, "LC-ωPBE-D3(BJ)": 3.7, "CCSD(T)": 4.0, "ωB97M-V in C-PCM": 2.2}, {"member": "HF", "ωB97M-V": -10.3, "PBE0-D3(BJ)": -9.0, "r²SCAN-D4": -14.7, "LC-ωPBE-D3(BJ)": -5.9, "CCSD(T)": -10.4, "ωB97M-V in C-PCM": -7.1}, {"member": "H₃PO₄", "ωB97M-V": 25.9, "PBE0-D3(BJ)": 25.7, "r²SCAN-D4": 24.9, "LC-ωPBE-D3(BJ)": 26.6, "CCSD(T)": 26.6, "ωB97M-V in C-PCM": 27.4}], "agreement": {"margin": 4.0, "all methods": {"on_each_member's_sign": {"agree": 2, "disagree": 0, "too_close_to_tell": 1}, "on_each_pair's_order": {"agree": 3, "disagree": 0}}, "PBE0-D3(BJ) against ωB97M-V": {"on_each_member's_sign": {"agree": 2, "disagree": 0, "too_close_to_tell": 1}, "on_each_pair's_order": {"agree": 3, "disagree": 0}, "mean_difference": 0.433, "mean_absolute_difference_as_percent_of_the_mean_size": 4.5, "mean_absolute_difference_in_changes_between_members_as_percent_of_their_mean_size": 4.1}, "r²SCAN-D4 against ωB97M-V": {"on_each_member's_sign": {"agree": 2, "disagree": 0, "too_close_to_tell": 1}, "on_each_pair's_order": {"agree": 3, "disagree": 0}, "mean_difference": -2.27, "mean_absolute_difference_as_percent_of_the_mean_size": 18.0, "mean_absolute_difference_in_changes_between_members_as_percent_of_their_mean_size": 9.4}, "LC-ωPBE-D3(BJ) against ωB97M-V": {"on_each_member's_sign": {"agree": 2, "disagree": 0, "too_close_to_tell": 1}, "on_each_pair's_order": {"agree": 3, "disagree": 0}, "mean_difference": 2.43, "mean_absolute_difference_as_percent_of_the_mean_size": 19.4, "mean_absolute_difference_in_changes_between_members_as_percent_of_their_mean_size": 10.2}, "CCSD(T) against ωB97M-V": {"on_each_member's_sign": {"agree": 2, "disagree": 0, "too_close_to_tell": 1}, "on_each_pair's_order": {"agree": 3, "disagree": 0}, "mean_difference": 1.03, "mean_absolute_difference_as_percent_of_the_mean_size": 8.8, "mean_absolute_difference_in_changes_between_members_as_percent_of_their_mean_size": 7.2}, "ωB97M-V in C-PCM against ωB97M-V": {"on_each_member's_sign": {"agree": 2, "disagree": 0, "too_close_to_tell": 1}, "on_each_pair's_order": {"agree": 3, "disagree": 0}, "mean_difference": 1.8, "mean_absolute_difference_as_percent_of_the_mean_size": 14.3, "mean_absolute_difference_in_changes_between_members_as_percent_of_their_mean_size": 6.9}}}]}